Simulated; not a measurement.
{"reaction": "YMeCl2 → YCl2 + Me", "what": "Loss of Me from dichloro(methyl)yttrium as a radical, in the gas", "ligands": {"Me": "methyl"}, "about": "Each species is calculated as one uncharged molecule in vacuum, in its lowest form found, whatever its form in a real solid, liquid or vapour. Molecules are chosen to fill series, and some have never been made.", "series": ["Loss of Me from MMeCl2 as a radical, in the gas", "Loss of X from YCl2X as a radical, in the gas", "Loss of Me from YMeZ2 as a radical, in the gas"], "method": {"program": "The DFT code, in Gaussian basis sets, with all electrons and scalar relativity (X2C).", "structures": "Shapes, conformers and spins were searched with the learned potential OrbMol-v2. The lowest few of each spin were then relaxed in PBE0-D3(BJ), which also gave the harmonic vibrations. That used x2c-TZVPPall on C and H, and the energies' basis on other atoms.", "energies": "Single points on those structures, each with a search for lower electronic states, in x2c-TZVPPall (quadruple zeta from K on) with added diffuse functions, and with no counterpoise correction. Open shells are unrestricted, and so is a singlet where that lowers it. Each species has the spin that is lowest in ωB97M-V, which is the main method. ωB97M(2) is a double hybrid. Its second-order term can fail badly for a partly filled d shell, above all in the first row.", "CCSD(T)": "On restricted Hartree–Fock orbitals, in x2c-TZVPPall, plus MP2's change on going to x2c-QZVPPall with added diffuse functions. Hf to Hg instead have cc-pwCVTZ-PP and cc-pwCVQZ-PP, with core potentials. The valence is correlated, with any shells just under it, and the rest is frozen. It isn't extrapolated to a complete basis.", "thermal_terms": "An ideal gas at 1 bar, of rigid rotors with PBE0-D3(BJ)'s unscaled harmonic vibrations. The entropy of modes under about 100 cm⁻¹ is damped by Grimme's formula. Only one conformer counts, so entropies and free energies of floppy molecules are rough. All the methods share these terms, and the spin–orbit shift.", "charges_and_bond_orders": "Intrinsic charges and spin populations come from the DFT code's own form of intrinsic atomic orbitals, and bond orders are Wiberg–Mayer indices in similar orbitals.", "spin_orbit_coupling": "Its shift is that of self-consistent two-component PBE0, in a triple-zeta basis with spin–orbit core potentials on heavy atoms. A light degenerate radical has its first-order lowering instead, and a free F, Cl or Br atom has its hydride's shift plus that lowering (an atom's from the DFT code's built-in PBE atom)."}, "check_against_measurements": "This reaction counts as unchecked, as the check had too few cases like it. On 30 measured transition metals' bond enthalpies (nearly all to F, Cl or methyl, and none of them to Zr or Hf), ωB97M-V is off by a mean of 18 kJ/mol (4.8%), and passes the marks that were set beforehand.", "check_of_the_search": "Of 139 random reactions that were searched again, with 2.5 times the effort and other random starts, 0 of 263 species and 2 of 32 saddles came out over 4 kJ/mol lower. The largest fall in a barrier was 41 kJ/mol (13%). The reaction enthalpies moved by a mean of 0.1 kJ/mol (0.04%). That leaves out 1 whose repeat hadn't ended.", "products_less_reactants": {"enthalpy_at_298_K_kJ_per_mol": {"ωB97M-V": 289.7, "PBE0-D3(BJ)": 274.7, "r²SCAN-D4": 264.3, "ωB97M(2)": 277.0, "CCSD(T)": 281.6}, "agreement": "The 5 values agree on its sign. They span 25 kJ/mol, or 9% of ωB97M-V's.", "its_parts_kJ_per_mol": {"ωB97M-V electronic energy": 297.0, "spin–orbit shift": 0.0, "PBE0-D3(BJ) zero-point energy": -8.6, "heating to 298 K": 1.4}, "PBE0-D3(BJ)_entropy_at_298_K_J_per_mol_K": 125, "ωB97M-V_Gibbs_energy_at_1_bar_kJ_per_mol": {"298 K": 252, "500 K": 225, "700 K": 198}, "D3(BJ)_dispersion's_part_of_PBE0's_value_kJ_per_mol": 3.3}, "the_broken_bond_in_PBE0-D3(BJ)": {"ligand": "Me", "distances_Å": {"Y–C": 2.31}, "bond_order": 0.81, "relaxed_force_constant_N_per_m": 155, "ligand's_intrinsic_charge_e": -0.46, "ligand's_Bader_charge_e": -0.64, "electronic_energy_to_part_the_unrelaxed_fragments_kJ_per_mol": 326, "their_relaxation_afterwards_kJ_per_mol": {"the rest": -2, "the ligand": -43}}, "ceilings_on_the_rate": {"method": "A rough ceiling, as no path was searched: the equilibrium constant, times the rate at which the two products would rejoin if every collision of hard spheres 5 Å across did so, and at most kT/h. A barrier to rejoining, a change of spin or the need to line up makes the real rate lower, perhaps by powers of ten. It's the forward rate alone, in the high-pressure limit, so a small molecule at a reactor's pressure can be far slower, and a surface far faster. The rates aren't checked against measurements, and an error of 10 kJ/mol changes one 8-fold at 300 °C. The methods share their entropies, whose error can be tenfold too, and isn't in the spread.", "200 °C": {"log10_of_the_rate_per_s": {"ωB97M-V": -15.2, "PBE0-D3(BJ)": -13.6, "r²SCAN-D4": -12.4, "ωB97M(2)": -13.8, "CCSD(T)": -14.3}, "spread_across_methods_in_powers_of_ten": 2.8, "in_ωB97M-V": {"set_by": "the products' parting", "ΔH_kJ_per_mol": 288, "log10_of_the_prefactor_of_exp(−ΔH/RT)_per_s": 16.6}}, "300 °C": {"log10_of_the_rate_per_s": {"ωB97M-V": -9.6, "PBE0-D3(BJ)": -8.3, "r²SCAN-D4": -7.3, "ωB97M(2)": -8.5, "CCSD(T)": -8.9}, "spread_across_methods_in_powers_of_ten": 2.3, "in_ωB97M-V": {"set_by": "the products' parting", "ΔH_kJ_per_mol": 287, "log10_of_the_prefactor_of_exp(−ΔH/RT)_per_s": 16.6}}, "400 °C": {"log10_of_the_rate_per_s": {"ωB97M-V": -5.7, "PBE0-D3(BJ)": -4.5, "r²SCAN-D4": -3.7, "ωB97M(2)": -4.7, "CCSD(T)": -5.1}, "spread_across_methods_in_powers_of_ten": 2.0, "in_ωB97M-V": {"set_by": "the products' parting", "ΔH_kJ_per_mol": 286, "log10_of_the_prefactor_of_exp(−ΔH/RT)_per_s": 16.5}}}, "species": [{"species": "YMeCl2", "name": "dichloro(methyl)yttrium", "formula": "CH3Cl2Y", "spin": "singlet", "starts_relaxed": {"by the learned potential": 24, "by DFT, until clearly higher": 3}, "in_PBE0-D3(BJ)": {"bonds_to_the_centre": [{"ligand": "Me", "count": 1, "distances_Å": {"Y–C": 2.31}, "bond_order": 0.81, "relaxed_force_constant_N_per_m": 155, "ligand's_intrinsic_charge_e": -0.46}, {"ligand": "Cl", "count": 2, "distances_Å": {"Y–Cl": 2.452}, "bond_order": 0.91, "relaxed_force_constant_N_per_m": 181, "ligand's_intrinsic_charge_e": -0.46}], "angles_degrees": {"C–Y–Cl": [116], "Cl–Y–Cl": [128]}, "centre's_charge_e": {"intrinsic": 1.38, "Bader": 2.12}, "dipole_moment_D": 1.31, "highest_filled_level_eV": -7.36, "orbital_gap_eV": 4.89, "zero_point_energy_kJ_per_mol": 91.5, "entropy_at_298_K_J_per_mol_K": 379, "strongest_harmonic_infrared_bands_[cm⁻¹,km/mol]": [[332, 24], [357, 118], [456, 85], [465, 93], [1159, 20]], "atoms_Å": "Y 0.000 0.000 0.000; C -1.876 0.557 1.228; H -2.093 -0.153 2.034; H -2.772 0.582 0.591; H -1.804 1.553 1.682; Cl 1.006 1.820 -1.298; Cl 0.711 -2.344 0.113"}}, {"species": "YCl2", "name": "yttrium dichloride", "formula": "Cl2Y", "spin": "doublet", "⟨S²⟩_in_ωB97M-V": 0.75, "starts_relaxed": {"by the learned potential": 8, "by DFT, until clearly higher": 3}, "in_PBE0-D3(BJ)": {"bonds_to_the_centre": [{"ligand": "Cl", "count": 2, "distances_Å": {"Y–Cl": 2.416}, "bond_order": 1.0, "relaxed_force_constant_N_per_m": 193, "ligand's_intrinsic_charge_e": -0.42}], "angles_degrees": {"Cl–Y–Cl": [125]}, "centre's_charge_e": {"intrinsic": 0.84, "Bader": 1.48}, "centre's_intrinsic_spin_population": 1.0, "dipole_moment_D": 3.05, "highest_filled_level_eV": -5.04, "orbital_gap_eV": 2.55, "zero_point_energy_kJ_per_mol": 4.7, "entropy_at_298_K_J_per_mol_K": 309, "strongest_harmonic_infrared_bands_[cm⁻¹,km/mol]": [[350, 23], [376, 106]], "atoms_Å": "Y 0.000 0.000 0.000; Cl 2.415 -0.073 0.029; Cl -1.364 0.538 -1.920"}}, {"species": "Me", "name": "methyl radical", "formula": "CH3", "smiles": "[CH3]", "spin": "doublet", "⟨S²⟩_in_ωB97M-V": 0.753}], "run_times": ["search over shapes, conformers and spins, with the learned potential OrbMol-v2, 3 runs (3 to 7 atoms): 12 to 26 s each on 4 vCPUs (AMD EPYC).", "PBE0-D3(BJ) relaxations and vibrations, in the DFT code, 3 runs (3 to 7 atoms): 14 to 224 s each on 4 vCPUs (AMD EPYC, Intel Xeon).", "single points in four functionals, with PBE0's charges and bond orders, in the DFT code, 3 runs (3 to 7 atoms): 15 to 131 s each on 4 vCPUs (AMD EPYC).", "PBE0 single points without and with spin–orbit coupling, in the DFT code, 3 runs (3 to 7 atoms): 3 to 21 s each on 4 vCPUs (AMD EPYC).", "CCSD(T) in a triple-zeta basis, and MP2 in a quadruple-zeta one, in the DFT code, 2 runs (3 to 7 atoms): 34 to 43 s each on 8 vCPUs (AMD EPYC, Intel Xeon).", "CCSD(T) in a triple-zeta basis, and MP2 in a quadruple-zeta one, in the DFT code (4 atoms): 4 s on 4 vCPUs (AMD EPYC).", "PBE0-D3(BJ) single points of the two unrelaxed fragments, in the DFT code (3 atoms): 14 s on 4 vCPUs (AMD EPYC)."]}